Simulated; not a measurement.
{"formula": "KDySe2", "space_group": "R-3m", "property": "effective masses", "method": {"name": "r²SCAN+rVV10 without spin–orbit coupling or phonons, as the bare bands' conductivity masses, averaged over each edge's carriers at 300 K", "program": "Our DFT code and BoltzTraP2 26.3.1", "known_error": "We have no test with 4f electrons in the core, and in our tests against HSE06 with spin–orbit coupling, r²SCAN's mean masses were 8% off for the electrons of 12 semiconductors and 13% off for the holes of nine, which were mostly too light."}, "notes": ["A carrier's mass is the harmonic mean over directions.", "The distance to the next band is the least at one k-point, among the states within 0.1 eV of the edge.", "Real 4f levels, which are left out, can lie within the gap, and then take the place of a band edge.", "Spin–orbit coupling splits a degenerate valence top, and can make the holes' density-of-states mass lighter.", "Coordinates of k are in the reciprocal axes of the conventional cell.", "The remaining notes are on the crystal's structure and ground state.", "Dy is calculated as trivalent, with its 4f electrons held in the core, so their moment and levels are left out. Its PAW file is pslibrary's, regenerated with an added f projector that was set by agreement with VASP.", "The gap in r²SCAN+rVV10 is usually too narrow, but the 4f levels that are left out, above all Pr's and Tb's, can really lie inside a wide gap, and make the real one narrower still."], "structure": {"cell": {"a": 4.166, "c": 22.655}, "sites": [["K", "3a", 0, 0, 0], ["Dy", "3b", 0, 0, 0.5], ["Se", "6c", 0, 0, 0.2359]], "relaxed_in": "r²SCAN+rVV10", "starting_structure": "a calculated one, made by putting other elements into a structure from the Materials Project or the Crystallography Open Database and relaxing it with the learned potential PET-OMat"}, "values": {"electron_mass_mₑ": 0.51, "electron_masses_by_direction_mₑ": {"in the ab plane": 0.45, "along c": 0.71}, "electron_density_of_states_mass_mₑ": 1.3, "effective_density_of_conduction_states_at_300_K_per_cm3": 3.9e+19, "conduction_bottom_at": "zone-boundary point k = (0, 0.5, 1)", "distance_to_the_next_conduction_band_eV": 2.37, "hole_mass_mₑ": 0.68, "hole_masses_by_direction_mₑ": {"in the ab plane": 0.49, "along c": 3.0}, "hole_density_of_states_mass_mₑ": 1.3, "effective_density_of_valence_states_at_300_K_per_cm3": 3.9e+19, "valence_top_at": "Γ", "distance_to_the_next_valence_band_eV": 0.0}, "ground_state": {"method": "r²SCAN+rVV10", "program": "our DFT code", "energy_above_hull_meV_per_atom": 0, "magnetic_order_without_4f_moments": "none"}, "notes_on_the_results": {"notes": ["Two bands meet at the valence top, to within 5 meV."]}, "run_times": {"this_property": ["Our DFT code, r²SCAN+rVV10 single point with band energies, 6 runs (4 atoms, 100 k-points): from 10 s (bands at 58 k-points) to 17 s (bands at 320 k-points) on 4 vCPUs (Intel Xeon), summing to 88 s.", "BoltzTraP2, band interpolation and Boltzmann transport (4 atoms, 4 bands, 674 irreducible k-points): 59 s on 4 vCPUs (AMD EPYC).", "Together these used 9.8 vCPU-minutes."]}}